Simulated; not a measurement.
{"formula": "RbLi2RuCl8", "space_group": "P-1", "property": "relaxed structure and formation energy", "method": {"name": "r²SCAN+rVV10", "program": "dft"}, "notes": ["DFT took every step of the relaxation. No distortion of lower symmetry was looked for, except any that an order of spins or orbitals brings, so the crystal may be unstable against one.", "The hull is built from a list of measured and predicted phases of these elements, in the same method. Most of those were relaxed by a learned potential and then loosely by DFT, which in a few left the potential's cell as it was.", "In our tests the cohesive energies of 22 transition metals missed by 0.4 eV per atom on average, and a compound carries its elements' errors in proportion.", "A label such as Cl1 counts that element's sites, in the structure's order.", "The formation energy is relative to bcc Rb, bcc Li, hcp Ru and Cl₂ molecules.", "Our list of phases has no other structure of this formula, so none was compared.", "Its gap is called direct or indirect in the zone of the magnetic cell, which is twice as large as the crystal's primitive cell and folds its bands.", "Without a U, the gap in r²SCAN+rVV10 of a compound with moments on an open d shell can be several times too narrow.", "The calculation leaves out spin–orbit coupling, which is strong on Ru, and can change or remove the moments, and with them the order and any gap.", "r²SCAN+rVV10 can choose the wrong magnetic order, or give one to a crystal that really has none."], "caution": "Some of these results are doubtful; see the notes after them.", "values": {"formation_energy_eV_per_atom": -1.405, "energy_above_hull_meV_per_atom": 88, "cohesive_energy_eV_per_atom": 3.18, "band_gap_eV": 0.31, "gap_is_direct": false, "least_direct_gap_eV": 0.33, "density_g_per_cm3": 2.63, "volume_Å3_per_atom": 25.46, "magnetic_order": "antiferromagnetic", "kind_of_order_is_decided_in_this_method": true, "net_moment_μB_per_formula_unit": 0.0, "dimensions_of_bonding": 3, "is_polar": false, "nearest_neighbours_Å": {"Li–Cl": 2.28, "Ru–Cl": 2.28, "Rb–Cl": 3.34}, "neighbours": {"Rb": "10 Cl (8 at 3.34 to 3.51 and 2 at 4.06 Å) [2 more Cl at 4.35 Å]", "Li": "4 Cl at 2.28 to 2.50 Å [LiCl₄, with angles of 97 to 142°]", "Ru": "6 Cl (2 at 2.28, 2 at 2.31 and 2 at 2.34 Å) [RuCl₆ octahedron]", "Cl1": "1 Ru at 2.34 Å, 1 Li at 2.50 Å and 2 Rb at 3.51 and 4.06 Å", "Cl2": "1 Ru at 2.28 Å and 1 Rb at 3.34 Å", "Cl3": "1 Ru at 2.31 Å and 1 Li at 2.46 Å", "Cl4": "2 Li at 2.28 and 2.29 Å (80° apart) and 2 Rb at 3.41 and 3.42 Å"}, "shortest_distances_of_other_pairs_Å": {"Li–Li": 2.92, "Li–Ru": 3.73}, "lowest_mixture_of_other_formulas": [{"formula": "RbRuCl6", "space_group": "C2/c", "share_of_atoms": 0.667, "formation_energy_eV_per_atom": -1.177, "structure_is_from": "our own calculations"}, {"formula": "LiCl", "space_group": "Fm-3m", "share_of_atoms": 0.333, "formation_energy_eV_per_atom": -2.126, "structure_is_from": "the Materials Project"}], "energy_above_that_mixture_meV_per_atom": 88, "lower_form_from_a_second_start": {"space_group": "P-1", "cell": {"a": 6.094, "b": 6.359, "c": 7.848, "alpha": 106.37, "beta": 95.87, "gamma": 83.3}, "sites": [["Rb", "1a", 0, 0, 0], ["Li", "2i", 0.4636, 0.4757, 0.1695], ["Ru", "1g", 0, 0.5, 0.5], ["Cl", "2i", 0.0704, 0.5341, 0.2224], ["Cl", "2i", 0.3014, 0.694, 0.6303], ["Cl", "2i", 0.2146, 0.1745, 0.452], ["Cl", "2i", 0.5213, 0.7863, 0.1007]]}}, "structure": {"cell": {"a": 5.934, "b": 6.735, "c": 8.016, "alpha": 105.07, "beta": 98.88, "gamma": 89.5}, "sites": [["Rb", "1a", 0, 0, 0], ["Li", "2i", 0.4744, 0.5119, 0.1809], ["Ru", "1g", 0, 0.5, 0.5], ["Cl", "2i", 0.0656, 0.5226, 0.2245], ["Cl", "2i", 0.2054, 0.7999, 0.6282], ["Cl", "2i", 0.322, 0.31, 0.5281], ["Cl", "2i", 0.511, 0.77, 0.0491]], "relaxed_in": "r²SCAN+rVV10", "before_relaxation": {"source": "a calculated one from the Alexandria database", "space_group": "P-1", "cell": {"a": 6.043, "b": 7.151, "c": 8.452, "alpha": 104.58, "beta": 97.01, "gamma": 90.22}, "sites": [["Rb", "1a", 0, 0, 0], ["Li", "2i", 0.4873, 0.5256, 0.1775], ["Ru", "1g", 0, 0.5, 0.5], ["Cl", "2i", 0.0899, 0.5052, 0.2375], ["Cl", "2i", 0.1965, 0.787, 0.6153], ["Cl", "2i", 0.3164, 0.326, 0.5464], ["Cl", "2i", 0.4963, 0.757, 0.0283]]}}, "notes_on_the_results": {"notes": ["Through its 4 Cl, Li shares an edge with 1 Li, and corners with 2 Ru. Through its 6 Cl, Ru shares corners with 4 Li. That count leaves out Rb.", "Started from a learned potential's guess instead, DFT relaxes the crystal into another form, with space group P-1 and 24.08 Å³ per atom, which is 10 meV per atom lower, and which the energy above the hull doesn't count. That form is antiferromagnetic, with moments of up to 1.69 μB within atomic spheres.", "Neighbours in that form: Rb has 12 Cl at 3.41 to 3.80 Å [RbCl₁₂ cuboctahedron]. Li has 4 Cl at 2.26 to 2.44 Å [LiCl₄, with angles of 102 to 126°]. Ru has 6 Cl (2 at 2.27, 2 at 2.32 and 2 at 2.34 Å) [RuCl₆ octahedron]. Cl1 has 1 Ru at 2.34 Å, 1 Li at 2.44 Å and 2 Rb at 3.41 and 3.80 Å. Cl2 has 1 Ru at 2.32 Å, 1 Li at 2.41 Å and 1 Rb at 3.56 Å. Cl3 has 1 Ru at 2.27 Å and 1 Rb at 3.56 Å. Cl4 has 2 Li at 2.26 and 2.30 Å (77° apart) and 2 Rb at 3.41 and 3.60 Å. The shortest Li–Li distance is 2.85 Å and Li–Ru 3.95 Å.", "The other values and the later notes are of the crystal, and not of that form."], "on_the_method": {"known_error": "On compounds with a large volume per atom in our tests, it missed measured formation enthalpies by 0.06 eV per atom and volumes by 1.7% on average. Its competing phases and elements may have used any of our builds. Put on one zero, their energies agreed within 0.13 meV per atom in nine of ten, but about one magnetic run in fifty ended in another state."}}, "run_times": {"relaxation_and_ground_state": ["The learned potential PET-MAD, first guess at the structure, which DFT may not use (12 atoms): 12 s on 4 vCPUs (Intel Xeon).", "r²SCAN+rVV10 single point, 32 runs (spin-polarised): from 7 s (12 atoms, 48 k-points, light settings) to 34 s (24 atoms, 72 k-points) on 16 vCPUs (Intel Xeon), summing to 8.1 min.", "r²SCAN+rVV10 single point, 2 runs (12 atoms, 48 k-points, light settings): 17 to 19 s each on 4 vCPUs (Intel Xeon).", "r²SCAN+rVV10 relaxation, 5 runs (12 atoms, spin-polarised): from 5 s (36 k-points, 2 steps) to 42 s (72 k-points, 9 steps) on 16 vCPUs, summing to 1.9 min.", "r²SCAN+rVV10 single point with band energies, 2 runs (24 atoms, 72 k-points, spin-polarised): 70 s (bands at 67 k-points) and 1.7 min (bands at 154 k-points) on 16 vCPUs (Intel Xeon).", "Together these used 3.5 vCPU-hours."]}}